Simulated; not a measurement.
{"step": "CH2C(O)CHCC* + O* → CHC(O)CHCC* + OH*", "face": "Rh(100)", "about": "Part of a network of reactions for the thermal atomic layer deposition of Rh on itself. The slab was cut from the crystal at rev-vdW-DF2's lattice (a = 3.811 Å), and is 7.6 Å thick, with its lowest 60% of atoms held. In rev-vdW-DF2 its surface energy is 14% above that of the lowest face that was tried, (111). In rev-vdW-DF2's tests of this slab with Cl, CO and an adatom, a finer k-mesh than the energies' moved an energy of adsorption by up to 0.01 eV (0.6%), a wider cell (where the site was the same) by 0.007 eV (0.4%), and more held layers by 0.02 eV (1.1%), where the percentages are of those energies' mean size.", "method": "Plane-wave PAW DFT in our DFT code. rev-vdW-DF2 made the structures and vibrations, from starts that learned potentials proposed, and r²SCAN+rVV10, optB88-vdW and RPBE are single points on those structures. optB88-vdW is close kin to rev-vdW-DF2, so their agreement shows little, and RPBE has no dispersion, so it binds large fragments too weakly. A star marks what is adsorbed. Each fragment is alone in its cell on a clean face, where a film that grows is crowded and rough. Energies are electronic, with no zero-point energy unless they say so. The slab is Rh80, with its lowest 48 atoms held, in a cell of 1.16 nm² by 25 Å, with a dipole correction. Its k-mesh is 2×2 shifted for structures and 3×3 for energies, which are extrapolated from a Gaussian smearing of 0.2 eV. Each energy had a search for lower electronic states. rev-vdW-DF2's also tested for a magnet, and the other methods have spin only where it found one. Wavenumbers are with the slab held still, so by the reduced mass the stretch of a bond to one of its atoms is too low, by up to about half where that atom is much the lighter. Reactants and products are each at their lowest found, and apart, from runs that aren't among those timed here. Atoms count as bonded within 1.22 times the sum of their covalent radii plus 0.1 Å, and hollows of different stacking aren't told apart.", "search": "The learned potential PET-MAD began 18 scans and 40 guesses with the bonds half made, and refined the lowest, which it also tried at 24 other places. Another learned potential climbed from 32 copies of the lowest tops. DFT tried 2 of the lowest paths, and a lower one may exist. Moves between sites and conformers are taken to be faster than the step. One calculator jumped between all these structures, which is the likely cause of any warning on its trajectory's energy.", "known_errors": ["Against 15 barriers of small molecules on Ru, Rh, Ir and NiAl, derived from measurements (three are those of functionals that match molecular beams, one of them RPBE), the mean absolute error was 0.41 eV (46% of the mean size) in rev-vdW-DF2, 0.50 (55%) in r²SCAN+rVV10, 0.35 (39%) in optB88-vdW and 0.16 (18%) in RPBE. On average rev-vdW-DF2 put the 7 from the gas 0.56 eV (77%) too low, the 5 splittings on the surface 0.29 eV (31%) too low and the 3 recombinations 0.28 eV (22%) too high. In rev-vdW-DF2, 29 differences between them of over 0.2 eV (0.87 on average) were 58% off, and 86% had the right sign. So rev-vdW-DF2 missed our pass mark (0.2 eV and 25%, with differences under 50% off and 85% right in sign). RPBE met it. Trends between faces are barely tested. No measured case had a halogen, a precursor or a large ligand, or was on Mo or a silicide.", "A random 162 steps were searched again on PET-MAD alone, about three times as hard and from another seed. In rev-vdW-DF2 its top was over 0.1 eV lower (about 14% of a typical barrier) in 24, and that much higher in 11. Only 10 of the lower ones were converged saddles that lead to the products, and those were at most 0.5 eV lower.", "As a test of the program alone, VASP made r²SCAN+rVV10 single points on the same structures for 1099 steps of smaller fragments without spin. Its barriers differed from our DFT code's by a mean 0.004 eV (0.6% of their mean size), and by at most 0.03."], "outcome": "The top is a saddle that was converged on DFT's forces, with a negative curvature along its mode. DFT relaxations from its two sides gave the structures before and after it. Those could stop at 0.05 eV/Å, so either may be a shelf and no true minimum.", "top_above_the_reactants_eV": {"rev-vdW-DF2": 1.42, "r²SCAN+rVV10": 1.5, "optB88-vdW": 1.44, "RPBE": 1.56, "range": "0.14 eV, 9% of their mean size (0.08 eV without RPBE)"}, "reaction_energy_eV": {"rev-vdW-DF2": 0.34, "r²SCAN+rVV10": 0.36, "optB88-vdW": 0.36, "RPBE": 0.27, "range": "0.09 eV, 27% of their mean size (0.02 eV without RPBE)", "signs": "agree"}, "rates": {"about": "By transition-state theory, at kT/h over the highest in free energy of the top and the two sides, with no tunnelling, diffusion or count of equivalent paths. Where two fragments meet, a constant is per site, and is to be multiplied by both coverages. The adsorbate's atoms vibrate harmonically on a rigid slab, with imaginary modes and those under 50 cm⁻¹ raised to that, which understates the entropy of what is loosely bound.", "°C": [200, 300, 400], "forward": {"rev-vdW-DF2_zero_point_change_to_the_top_eV": -0.11, "rev-vdW-DF2_prefactor_over_the_top_at_300_°C_per_s": "1.0e+12", "log10_rate_constant_per_s": {"rev-vdW-DF2": [-2.0, 0.4, 2.2], "r²SCAN+rVV10": [-2.8, -0.2, 1.6], "optB88-vdW": [-2.2, 0.3, 2.0], "RPBE": [-3.5, -0.8, 1.1], "range": [1.5, 1.2, 1.1], "range_without_RPBE": [0.8, 0.6, 0.6]}}, "backward": {"rev-vdW-DF2_zero_point_change_to_the_top_eV": -0.11, "rev-vdW-DF2_prefactor_over_the_top_at_300_°C_per_s": "1.9e+12", "log10_rate_constant_per_s": {"rev-vdW-DF2": [2.0, 3.8, 5.0], "r²SCAN+rVV10": [1.3, 3.2, 4.6], "optB88-vdW": [2.0, 3.8, 5.1], "RPBE": [-0.3, 1.9, 3.4], "range": [2.3, 1.9, 1.7], "range_without_RPBE": [0.7, 0.6, 0.5]}}}, "in_rev-vdW-DF2": {"apart": {"CH2C(O)CHCC*": "C to 4 Rh; C to 2 Rh; C to 1 Rh (×3); O to 1 Rh", "O*": "O to 4 Rh", "CHC(O)CHCC*": "C to 2 Rh (×3); C to 1 Rh (×2); O to 1 Rh", "OH*": "O to 2 Rh"}, "along_the_path": {"before": {"eV_against_the_top_on_the_structures_mesh": -1.04, "parting_C6–H8_Å": 1.09, "forming_H8–O10_Å": 2.13, "bonded": "C to 2 Rh (×2); C to 1 Rh (×3); O to 2 Rh (×2)"}, "top": {"eV_against_the_top_on_the_structures_mesh": 0.0, "parting_C6–H8_Å": 1.57, "forming_H8–O10_Å": 1.11, "bonded": "C to 2 Rh (×2); C to 1 Rh (×3); O to 2 Rh (×2)"}, "after": {"eV_against_the_top_on_the_structures_mesh": -0.08, "parting_C6–H8_Å": 2.12, "forming_H8–O10_Å": 0.99, "bonded": "C to 2 Rh (×2); C to 1 Rh (×3); O to 2 Rh (×2)"}}, "at_the_top": {"bonds_to_the_slab_Å": {"C1–Rh(s)": [1.93, 1.93], "C2–Rh(s)": [2.04, 2.13], "C3–Rh(s)": [2.18], "C5–Rh(s)": [2.48], "C6–Rh(s)": [2.03], "O9–Rh(s)": [2.04, 2.18], "O10–Rh(s)": [2.02, 2.02]}, "own_bonds_Å": {"C1–C2": 1.38, "C2–C3": 1.42, "C3–C5": 1.46, "C5–C6": 1.42, "C5–O9": 1.35}, "bader_charge_e": -1.45, "bader_charges_e": {"C1": -0.21, "C2": -0.23, "C3": -0.04, "C5": 0.53, "C6": -0.27, "O9": -0.98, "O10": -0.89}, "work_function_eV": {"clean": 5.37, "with_it": 5.13}, "d_band_centre_of_the_bonded_atoms_when_clean_eV": -1.69, "largest_move_of_a_slab_atom_Å": 0.26, "wavenumbers_cm-1": "608i 176 181 249 324 333 345 379 412 438 451 486 493 553 580 621 670 783 825 868 973 1002 1115 1168 1195 1307 1386 1452 3011 3073", "structure_Å": "C1 0.00 0.00 1.21; C2 0.00 1.34 1.53; C3 0.77 2.34 2.19; H4 1.55 2.13 2.92; C5 0.23 3.68 2.01; C6 0.94 4.90 2.07; H7 1.82 4.98 2.72; H8 0.22 6.29 1.89; O9 -1.08 3.67 1.64; O10 0.00 7.31 1.52; Rh(s) 1.39 -0.68 0.07; Rh(s) -1.40 -0.69 0.09; Rh(s) 1.43 2.06 0.13; Rh(s) -1.43 2.03 0.24; Rh(s) 1.36 4.76 0.09; Rh(s) -1.44 4.81 -0.01; Rh(s) 1.39 7.45 0.06; Rh(s) -1.40 7.41 0.08"}}, "run_times": ["a search for a fragment's poses with the learned potential PET-MAD (89 atoms): 650 s on 16 vCPUs (AMD EPYC).", "a search for a step's saddles with the learned potential PET-MAD (90 atoms): 1,612 s on 16 vCPUs (AMD EPYC).", "rev-vdW-DF2 search for a saddle and its ends in our DFT code, with the learned potential PET-MAD choosing the steps (90 atoms): 815 s on 16 vCPUs (AMD EPYC).", "rev-vdW-DF2 relaxation of a slab in our DFT code (80 atoms): 67 s on 16 vCPUs (Intel Xeon).", "rev-vdW-DF2 single point on a slab in our DFT code, with a search for lower electronic states, 3 runs (80 to 90 atoms): 36 to 1,196 s each on 16 vCPUs (AMD EPYC, Intel Xeon).", "r²SCAN+rVV10 single point on a slab in our DFT code, with a search for lower electronic states, 2 runs (80 to 90 atoms): 157 to 217 s each on 16 vCPUs (AMD EPYC).", "optB88-vdW single point on a slab in our DFT code, with a search for lower electronic states, 2 runs (80 to 90 atoms): 129 to 186 s each on 16 vCPUs (Intel Xeon).", "RPBE single point on a slab in our DFT code, with a search for lower electronic states, 2 runs (80 to 90 atoms): 153 to 168 s each on 16 vCPUs (Intel Xeon).", "searches for saddles and their ends with a learned potential, and not DFT (90 atoms): 17 s on one shared H100.", "rev-vdW-DF2 force constants of an adsorbate by finite differences in our DFT code, 2 runs (90 atoms): 644 to 819 s each on 16 vCPUs (AMD EPYC, Intel Xeon)."]}